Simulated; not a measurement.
{"material": "amorphous Ca₀.₈Si₀.₂O₁.₀₃N₀.₁₁ on 4H-SiC", "family": "amorphous insulators on GaN and silicon carbide", "design": {"channel": "4H-SiC", "host": "Ca", "guest": "Si", "share": 0.2, "nitrogen": 0.1}, "what": "one cell of amorphous Ca₀.₈Si₀.₂O₁.₀₃N₀.₁₁", "formula": "Ca43N6O56Si11", "method": "Quenched from the melt with the learned potential PET-MAD, which also gave the vibrations, and relaxed with its cell in r²SCAN (our DFT code). The gap with vibrations is from one snapshot, so its difference from the gap at rest is noisy. A gap is at Γ. It passes over one filled level for every 20 anions, and up to as many empty ones that are spread over fewer than ten atoms. The optical permittivity is from r²SCAN in VASP.", "check_against_measurements": {"summary": "Barriers for holes were compared with 18 photoemission values from three groups, mostly of simple oxides on GaN. A change of insulator within one group's values was 0.63 eV off, against 1.03 eV for predicting no change, but among the metal oxides alone it was hardly better than predicting no change. Barriers for electrons failed the same check (1.6 eV off, no better than no change), and oxynitrides, the interface's own dipole and the other properties are unchecked.", "properties": {"barrier for holes": {"bar": "missed, with an error in a change of 0.63 eV, where 0.5 was allowed and predicting no change gives 1.03", "least_change_taken_as_resolved": "0.65 eV"}}, "failed": {"barrier for electrons": "an error in a change of 1.63 eV, against a bar of 0.50 and 1.60 for predicting no change"}}, "caveats": ["By our own rule, a cell is partly crystallised if its cations' strongest Bragg peak is over half a perfect crystal's. Glassy ones have 0.15 to 0.4 of it, and some lie between.", "The hybrid's gaps of these glasses can miss those of real films by about 2 eV either way. Silica's is 9.9 eV against a measured 8.9 (Afanas'ev and Stesmans, 2000), and MgO's barriers on GaN are 2.3 eV for holes and 0.1 for electrons, against a measured 1.2 and 2.8 (Supardan and colleagues, 2019)."], "caution": "Some of these results are doubtful; see the notes after them.", "quench_ps": 14.4, "partly_crystallised": false, "gap_ev": {"r2scan": 2.322, "hse06": 3.078, "dielectric_dependent_pbe0": 4.309, "dielectric_dependent_pbe0_with_vibrations": 4.219}, "cations": {"Ca": {"anions_around": 5.349, "median_bond_angstrom": 2.38}, "Si": {"anions_around": 4.0, "median_bond_angstrom": 1.648}}, "largest_force_left_ev_angstrom": 0.041, "structure_from_learned_potential": {"lattice_angstrom": [[12.149, 0.0, 0.0], [0.0, 12.149, 0.0], [0.0, 0.0, 12.149]], "sites_fractional": [["O", 0.3669, 0.5564, 0.4368], ["N", 0.4804, 0.0205, 0.2218], ["Si", 0.9724, 0.3206, 0.1017], ["Si", 0.3572, 0.4584, 0.3461], ["Ca", 0.0985, 0.9717, 0.5419], ["O", 0.4, 0.2085, 0.5857], ["O", 0.52, 0.3631, 0.0072], ["Ca", 0.8547, 0.2327, 0.5632], ["Ca", 0.9399, 0.7971, 0.1286], ["Ca", 0.4386, 0.696, 0.3138], ["O", 0.2997, 0.802, 0.3797], ["Ca", 0.1205, 0.8859, 0.8143], ["Ca", 0.5541, 0.3886, 0.5359], ["O", 0.1571, 0.509, 0.8347], ["Ca", 0.4887, 0.637, 0.5834], ["O", 0.9133, 0.5836, 0.4793], ["Ca", 0.9199, 0.7563, 0.6174], ["Ca", 0.5319, 0.4057, 0.1903], ["Ca", 0.211, 0.6815, 0.4974], ["Ca", 0.3907, 0.8261, 0.7938], ["O", 0.5957, 0.7539, 0.2204], ["O", 0.8855, 0.6946, 0.2938], ["O", 0.6258, 0.038, 0.0507], ["O", 0.6638, 0.2127, 0.4829], ["Ca", 0.1975, 0.706, 0.2348], ["Ca", 0.3367, 0.1026, 0.7854], ["O", 0.4557, 0.3651, 0.3643], ["N", 0.4424, 0.6224, 0.8683], ["O", 0.6105, 0.3252, 0.7015], ["O", 0.695, 0.4856, 0.161], ["O", 0.3268, 0.7533, 0.633], ["Ca", 0.3905, 0.8853, 0.5187], ["O", 0.8258, 0.3702, 0.6878], ["Ca", 0.2882, 0.6016, 0.749], ["Ca", 0.5045, 0.8653, 0.0996], ["O", 0.2353, 0.7539, 0.8822], ["Ca", 0.0365, 0.4789, 0.6972], ["Ca", 0.7912, 0.5412, 0.6236], ["N", 0.0525, 0.024, 0.3747], ["O", 0.721, 0.0448, 0.3422], ["O", 0.2756, 0.0258, 0.6131], ["O", 0.8764, 0.2298, 0.1182], ["O", 0.0215, 0.7774, 0.4623], ["O", 0.5329, 0.7775, 0.4598], ["Si", 0.534, 0.1054, 0.1258], ["Ca", 0.6562, 0.863, 0.6152], ["Ca", 0.8282, 0.5134, 0.8966], ["O", 0.1642, 0.5229, 0.5768], ["O", 0.3777, 0.5195, 0.2258], ["O", 0.9095, 0.4208, 0.0364], ["N", 0.9136, 0.62, 0.7601], ["Si", 0.0917, 0.2361, 0.6102], ["Ca", 0.1936, 0.3485, 0.8866], ["Ca", 0.7871, 0.0811, 0.1682], ["Si", 0.7308, 0.3036, 0.7588], ["O", 0.1562, 0.2936, 0.7107], ["Ca", 0.2948, 0.957, 0.2696], ["O", 0.0057, 0.8993, 0.6801], ["Si", 0.973, 0.6722, 0.394], ["O", 0.0853, 0.2909, 0.035], ["O", 0.439, 0.1551, 0.0358], ["Ca", 0.7096, 0.6701, 0.395], ["Ca", 0.6314, 0.9643, 0.8754], ["O", 0.7623, 0.8981, 0.7704], ["Ca", 0.1859, 0.8841, 0.0385], ["O", 0.3771, 0.2737, 0.8625], ["O", 0.7774, 0.8021, 0.4968], ["O", 0.0149, 0.1328, 0.6365], ["N", 0.9155, 0.9619, 0.2013], ["O", 0.0155, 0.8244, 0.9535], ["O", 0.6428, 0.5451, 0.5171], ["O", 0.5827, 0.0166, 0.5062], ["Si", 0.4161, 0.2824, 0.9909], ["O", 0.5923, 0.2162, 0.1817], ["Ca", 0.2117, 0.1481, 0.0366], ["Ca", 0.5195, 0.4415, 0.8259], ["Ca", 0.2894, 0.3892, 0.5858], ["Ca", 0.8835, 0.9269, 0.3919], ["O", 0.5659, 0.744, 0.7279], ["O", 0.192, 0.2048, 0.5189], ["Ca", 0.0725, 0.6417, 0.93], ["Ca", 0.8775, 0.0254, 0.716], ["O", 0.0142, 0.3732, 0.2232], ["Ca", 0.4982, 0.1694, 0.354], ["O", 0.5802, 0.7903, 0.9422], ["Ca", 0.3249, 0.6473, 0.0127], ["O", 0.4252, 0.4751, 0.6607], ["O", 0.0831, 0.612, 0.3436], ["O", 0.2384, 0.3948, 0.3471], ["Ca", 0.1331, 0.1817, 0.3234], ["Ca", 0.567, 0.1428, 0.6609], ["O", 0.1611, 0.5974, 0.0886], ["Ca", 0.6666, 0.6484, 0.0743], ["O", 0.8454, 0.6581, 0.0355], ["N", 0.1561, 0.0584, 0.1761], ["Si", 0.0507, 0.9817, 0.2377], ["O", 0.801, 0.051, 0.5415], ["O", 0.0162, 0.3235, 0.542], ["Si", 0.5639, 0.685, 0.8508], ["O", 0.338, 0.7945, 0.1309], ["Ca", 0.07, 0.4501, 0.4208], ["Si", 0.3064, 0.1288, 0.5332], ["Si", 0.6956, 0.0822, 0.4669], ["O", 0.7516, 0.1715, 0.7431], ["Ca", 0.5994, 0.9032, 0.3365], ["Ca", 0.8812, 0.5348, 0.1774], ["Ca", 0.8501, 0.7673, 0.8722], ["O", 0.7253, 0.3532, 0.8806], ["O", 0.2288, 0.0153, 0.9012], ["O", 0.1048, 0.8529, 0.2084], ["Ca", 0.1891, 0.4309, 0.1565], ["O", 0.3362, 0.0851, 0.4118], ["O", 0.491, 0.0012, 0.7619], ["O", 0.6661, 0.6004, 0.8729], ["O", 0.3075, 0.3253, 0.0564], ["Ca", 0.7232, 0.3262, 0.0586]]}, "structure_after_r2scan": {"lattice_angstrom": [[12.021, -0.056, -0.077], [-0.056, 12.036, -0.298], [-0.077, -0.298, 12.363]], "sites_fractional": [["O", 0.367, 0.5496, 0.4445], ["N", 0.4778, 0.0198, 0.2109], ["Si", 0.9683, 0.3189, 0.1068], ["Si", 0.3531, 0.4501, 0.3514], ["Ca", 0.1063, 0.9668, 0.54], ["O", 0.4081, 0.2179, 0.5806], ["O", 0.518, 0.3706, 0.0108], ["Ca", 0.8494, 0.2383, 0.5685], ["Ca", 0.9387, 0.7974, 0.129], ["Ca", 0.4516, 0.6809, 0.3189], ["O", 0.3188, 0.8005, 0.3717], ["Ca", 0.1034, 0.892, 0.8219], ["Ca", 0.5498, 0.3788, 0.5421], ["O", 0.1567, 0.5131, 0.8359], ["Ca", 0.4903, 0.6323, 0.5828], ["O", 0.9238, 0.5839, 0.4596], ["Ca", 0.9392, 0.7388, 0.6161], ["Ca", 0.5292, 0.4063, 0.1946], ["Ca", 0.2209, 0.6804, 0.4891], ["Ca", 0.379, 0.8307, 0.7955], ["O", 0.5791, 0.7522, 0.2035], ["O", 0.8988, 0.7056, 0.2929], ["O", 0.6252, 0.0425, 0.0466], ["O", 0.6591, 0.2074, 0.4881], ["Ca", 0.2057, 0.7093, 0.2252], ["Ca", 0.3318, 0.1043, 0.7835], ["O", 0.4554, 0.3608, 0.3634], ["N", 0.4412, 0.6486, 0.8607], ["O", 0.6098, 0.3299, 0.71], ["O", 0.6928, 0.4897, 0.1706], ["O", 0.339, 0.756, 0.628], ["Ca", 0.4055, 0.8854, 0.5198], ["O", 0.826, 0.378, 0.7043], ["Ca", 0.276, 0.6071, 0.738], ["Ca", 0.5, 0.8615, 0.0848], ["O", 0.2206, 0.7575, 0.8683], ["Ca", 0.0257, 0.4789, 0.6949], ["Ca", 0.7402, 0.557, 0.6852], ["N", 0.0629, 0.0224, 0.3766], ["O", 0.7091, 0.0392, 0.3427], ["O", 0.288, 0.0299, 0.6018], ["O", 0.873, 0.2255, 0.1205], ["O", 0.0419, 0.777, 0.463], ["O", 0.5487, 0.766, 0.4588], ["Si", 0.5309, 0.107, 0.1216], ["Ca", 0.6682, 0.8546, 0.6137], ["Ca", 0.832, 0.5043, 0.9055], ["O", 0.1604, 0.5376, 0.5844], ["O", 0.3677, 0.5125, 0.2363], ["O", 0.9024, 0.4165, 0.0443], ["N", 0.9101, 0.6235, 0.7704], ["Si", 0.0909, 0.2392, 0.6088], ["Ca", 0.1851, 0.3522, 0.8889], ["Ca", 0.7834, 0.0805, 0.1767], ["Si", 0.7317, 0.303, 0.7645], ["O", 0.153, 0.3018, 0.7106], ["Ca", 0.2968, 0.9557, 0.266], ["O", 0.0118, 0.899, 0.674], ["Si", 0.9891, 0.6749, 0.3865], ["O", 0.0809, 0.2917, 0.0382], ["O", 0.4363, 0.1599, 0.0343], ["Ca", 0.7339, 0.6479, 0.4182], ["Ca", 0.6358, 0.9751, 0.873], ["O", 0.765, 0.9072, 0.7706], ["Ca", 0.1781, 0.8925, 0.0389], ["O", 0.3745, 0.2775, 0.8647], ["O", 0.7976, 0.7933, 0.5096], ["O", 0.0142, 0.1351, 0.632], ["N", 0.9141, 0.9638, 0.2088], ["O", 0.0043, 0.8308, 0.958], ["O", 0.6468, 0.534, 0.5284], ["O", 0.5823, 0.006, 0.5105], ["Si", 0.4133, 0.2871, 0.9922], ["O", 0.5904, 0.2194, 0.1826], ["Ca", 0.21, 0.152, 0.0415], ["Ca", 0.5037, 0.4416, 0.8257], ["Ca", 0.281, 0.3958, 0.5793], ["Ca", 0.889, 0.9216, 0.3927], ["O", 0.6058, 0.7142, 0.7195], ["O", 0.1951, 0.2082, 0.5235], ["Ca", 0.0601, 0.6475, 0.9227], ["Ca", 0.8802, 0.025, 0.7044], ["O", 0.0097, 0.3787, 0.226], ["Ca", 0.5034, 0.1704, 0.3475], ["O", 0.6137, 0.7896, 0.9322], ["Ca", 0.3077, 0.6509, 0.9917], ["O", 0.4203, 0.4769, 0.663], ["O", 0.0982, 0.6092, 0.3362], ["O", 0.2335, 0.3851, 0.3556], ["Ca", 0.1509, 0.1808, 0.3313], ["Ca", 0.565, 0.1407, 0.6611], ["O", 0.1537, 0.5983, 0.0818], ["Ca", 0.6603, 0.6413, 0.072], ["O", 0.8408, 0.6536, 0.0367], ["N", 0.1548, 0.0604, 0.1764], ["Si", 0.052, 0.9839, 0.2409], ["O", 0.8037, 0.0491, 0.5346], ["O", 0.0157, 0.3264, 0.5425], ["Si", 0.5745, 0.6839, 0.8449], ["O", 0.3277, 0.8005, 0.1097], ["Ca", 0.0574, 0.4485, 0.4148], ["Si", 0.3128, 0.1351, 0.528], ["Si", 0.6917, 0.0757, 0.4684], ["O", 0.7508, 0.1715, 0.7317], ["Ca", 0.592, 0.8937, 0.3276], ["Ca", 0.8796, 0.5395, 0.1799], ["Ca", 0.8338, 0.7729, 0.8771], ["O", 0.7305, 0.3386, 0.89], ["O", 0.2254, 0.0209, 0.8988], ["O", 0.1071, 0.8541, 0.2064], ["Ca", 0.1842, 0.4381, 0.1604], ["O", 0.3362, 0.0972, 0.4036], ["O", 0.4879, 0.0, 0.7629], ["O", 0.6583, 0.5778, 0.8689], ["O", 0.3037, 0.3311, 0.0561], ["Ca", 0.7202, 0.3222, 0.063]]}, "notes_on_the_results": {"known_limit": "Against 12 measured cases on GaN and SiC, ten of this method's conduction edges were within about 0.8 eV, as often high as low. MgO's was about 3 eV too low, and that of an oxide of Al and Ti 1.5 eV too high. So a change in the barrier for electrons between insulators was no better than predicting none. "}, "run_times": ["r²SCAN and HSE06 on the channel's crystal in our DFT code (8 atoms): 8 s on 16 vCPUs (Intel Xeon).", "melt, quench and vibrations of the glass with PET-MAD, 6 runs (116 atoms): 1,900 to 2,046 s each on 4 vCPUs (AMD EPYC).", "r²SCAN relaxation of the glass in our DFT code, 6 runs (116 atoms): 122 to 689 s each on 16 vCPUs (AMD EPYC, Intel Xeon).", "levels of the glass in our DFT code, once with HSE06 and twice with dielectric-dependent PBE0, 6 runs (116 atoms): 315 to 653 s each on 16 vCPUs (AMD EPYC, Intel Xeon).", "melt and quench of the insulator on the channel with PET-MAD, 10 runs (287 atoms): 526 to 1,738 s each on 16 vCPUs (AMD EPYC, Intel Xeon).", "r²SCAN relaxation of the stack in our DFT code, 10 runs (383 atoms): 188 to 873 s each on 16 vCPUs (AMD EPYC, Intel Xeon)."]}